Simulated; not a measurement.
{"formula": "Hf4PtGa3", "space_group": "Pmm2", "property": "electric field gradients and quadrupole couplings", "method": {"name": "r²SCAN", "program": "dft", "known_error": "These runs use's own PAW data, which differ from the ground state's."}, "notes": ["The gradients are for atoms at rest. Vzz is the tensor's principal value of largest size. A coupling is the size of eQVzz/h, for the isotope's tabulated quadrupole moment Q (Stone, IAEA, INDC(NDS)-0833, 2021). A site's number counts its element's sites in the structure's order.", "Spin–orbit coupling is left out, which can move the gradients at and beside Hf and Pt. In our tests it moved some heavy elements' by next to nothing, and Bi's in Bi₂Se₃ by over half.", "We haven't compared a gradient at Pt with measurement, so the known error doesn't cover it."], "caution": "Some of these results are doubtful; see the notes after them.", "structure": {"cell": {"a": 3.827, "b": 3.837, "c": 10.171}, "sites": [["Hf", "1a", 0, 0, 0], ["Hf", "1b", 0, 0.5, 0.2881], ["Hf", "1c", 0.5, 0, 0.494], ["Hf", "1d", 0.5, 0.5, 0.7801], ["Pt", "1a", 0, 0, 0.7346], ["Ga", "1b", 0, 0.5, 0.5579], ["Ga", "1c", 0.5, 0, 0.2216], ["Ga", "1d", 0.5, 0.5, 0.0616]], "relaxed_in": "r²SCAN", "starting_structure": "a calculated one from the Alexandria database"}, "values": {"sites": {"Hf1": {"Vzz_1e21_V_per_m2": -16.0, "asymmetry": 0.03, "isotope": "177Hf", "quadrupole_coupling_size_MHz": 1306, "highest_NQR_line_MHz": 280}, "Hf2": {"Vzz_1e21_V_per_m2": -6.32, "asymmetry": 0.16, "isotope": "177Hf", "quadrupole_coupling_size_MHz": 515, "highest_NQR_line_MHz": 110}, "Hf3": {"Vzz_1e21_V_per_m2": -3.97, "asymmetry": 0.77, "isotope": "177Hf", "quadrupole_coupling_size_MHz": 324, "highest_NQR_line_MHz": 65.0}, "Hf4": {"Vzz_1e21_V_per_m2": 11.4, "asymmetry": 0.49, "isotope": "177Hf", "quadrupole_coupling_size_MHz": 930, "highest_NQR_line_MHz": 194}, "Pt": {"Vzz_1e21_V_per_m2": -15.3, "asymmetry": 0.56, "Vzz_axis": "along c (towards a neighbouring Hf)"}, "Ga1": {"Vzz_1e21_V_per_m2": -1.61, "asymmetry": 0.91, "isotope": "69Ga", "quadrupole_coupling_size_MHz": 6.64, "highest_NQR_line_MHz": 3.75}, "Ga2": {"Vzz_1e21_V_per_m2": -3.14, "asymmetry": 0.64, "isotope": "69Ga", "quadrupole_coupling_size_MHz": 13.0, "highest_NQR_line_MHz": 6.92}, "Ga3": {"Vzz_1e21_V_per_m2": -2.42, "asymmetry": 0.59, "isotope": "69Ga", "quadrupole_coupling_size_MHz": 9.99, "highest_NQR_line_MHz": 5.27}}}, "ground_state": {"method": "r²SCAN", "program": "dft", "energy_above_hull_meV_per_atom": 45, "magnetic_order": "none"}, "notes_on_the_results": {"notes": ["By Löwdin's projections in the DFT code, Pt's d orbitals hold 8.79 electrons, and dxy + dx²−y² − (dxz + dyz)/2 − dz² is +0.08, with z along the axis of Vzz. These counts move charge from anions to cations, so they compare only between sites with like neighbours, and to about 0.03 electron. A positive imbalance makes Vzz more positive, but uneven p orbitals, which aren't counted, often outweigh it.", "The gradient at Pt is what is left of large parts that cancel.", "At Hf1, Hf2, Hf3, Hf4, Ga1, Ga2 and Ga3, a coarser mesh of k-points may change the gradient by up to a quarter, or by 0.04 × 10²¹ V/m² where it is small.", "Where the asymmetry is near 1, Vzz's sign and axis say little."]}, "run_times": {"this_property": ["r²SCAN single point with electric field gradients (8 atoms, 2,700 k-points): 87 s on 16 vCPUs (Intel Xeon).", "r²SCAN single point with electric field gradients on a coarser k-mesh as a check (8 atoms, 1,300 k-points): 75 s on 4 vCPUs (Intel Xeon).", "r²SCAN single point (8 atoms, 616 k-points): 74 s on 4 vCPUs (AMD EPYC).", "Together these used 33 vCPU-minutes."]}}